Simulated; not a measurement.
{"formula": "Cs5Au4Br", "space_group": "Immm", "property": "Bader charges", "method": {"name": "r²SCAN, with Bader's analysis of the density", "program": "our DFT code", "known_error": "In our tests on over 100 crystals, our DFT code's and VASP's mean charges of an element differed by 0.01 e in the median, and by about 0.3 e at most, in perchlorates, where our DFT code's match a calculation with all the electrons."}, "notes": ["A Bader charge is not an oxidation state: in a salt it's usually smaller, and in an alloy it also counts how the atoms share the space.", "Our own script averages the atoms' charges, and gives any maximum of the density on a bond between two like atoms of a non-metal or metalloid to those atoms.", "The values leave out spin–orbit coupling.", "The remaining notes are on the crystal's structure and ground state.", "In an intermetallic compound, boride, carbide or silicide of a transition metal, the gap in r²SCAN can be too wide as well as too narrow."], "structure": {"cell": {"a": 5.145, "b": 7.282, "c": 25.798}, "sites": [["Cs", "2a", 0, 0, 0], ["Cs", "4i", 0, 0, 0.2001], ["Cs", "4i", 0, 0, 0.4001], ["Au", "4j", 0.5, 0, 0.1003], ["Au", "4j", 0.5, 0, 0.2996], ["Br", "2d", 0.5, 0, 0.5]], "relaxed_in": "r²SCAN", "starting_structure": "a calculated one from the Alexandria database"}, "values": {"mean_charges_e": {"Cs": 0.8, "Au": -0.79, "Br": -0.84}, "mean_basin_volumes_Å3": {"Cs": 41.3, "Au": 53.0, "Br": 49.5}}, "ground_state": {"method": "r²SCAN", "program": "our DFT code", "energy_above_hull_meV_per_atom": 53, "magnetic_order": "none"}, "notes_on_the_results": {"notes": ["The basins leave out 3% of the cell, where the density is under 0.001 electrons per bohr³."]}, "run_times": {"this_property": ["Our DFT code, r²SCAN single point with Bader charges (10 atoms, 80 k-points): 41 s on 4 vCPUs (Intel Xeon)."]}}